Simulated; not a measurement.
{"formula": "MnCr2O4", "space_group": "Fd-3m", "property": "surface energy and band edges", "of": {"face": "(1 0 0)", "termination": "half a plane of Mn, with 2 O at 0.94 Å beneath it as cut"}, "method": {"name": "r²SCAN+U (U = 1.7 eV on Mn and 1 eV on Cr) on a slab, with HSE06 for the band edges that are marked so", "program": "dft", "known_error": "Magnets with a gap are untested, and on ten faces of other crystals ionisation energies were on average 0.8 eV too low in r²SCAN and 0.4 eV off in HSE06, and up to 1.7 and 1.1 too low. No slab in those tests had a U."}, "notes": ["Those differ slightly, which adds to the error of any difference between the runs, and can by itself fail a check.", "The slab was started in the crystal's magnetic order, and no other was tried at the face.", "The band edges are the crystal's own, and leave out the face's states in the gap.", "The moments are sizes, for each element's outermost atoms, however deep those lie. Each is within a sphere whose radius is about 0.4 of its atom's shortest bond, so a change in that bond at the face changes the value by that alone.", "The cut leaves half of one plane on each side, and a face that ends in a whole plane can have very different values.", "The cut breaks 11.2 Cr–O (2.00 Å) and 5.6 Mn–O (2.04 Å) bonds per nm², for the two new faces together.", "With a U, the d or f electrons at a face may have several states, and no other was sought.", "The slab is bare and stoichiometric. A learned potential (PET-OMat) chose its cut and starting positions, from which r²SCAN+U relaxed it, with its middle held. A reconstruction may have been missed.", "The remaining notes are on the crystal's structure and ground state.", "In our tests on oxides, the gap in r²SCAN with a U missed measured ones by 0.5 eV on average, and was about as often too wide as too narrow.", "r²SCAN+U can choose the wrong magnetic order, or give one to a crystal that really has none."], "caution": "Some of these results are doubtful; see the notes after them.", "structure": {"origin_choice": 2, "cell": {"a": 8.45}, "sites": [["Mn", "8a", 0.125, 0.125, 0.125], ["Cr", "16d", 0.5, 0.5, 0.5], ["O", "32e", 0.2641, 0.2641, 0.2641]], "relaxed_in": "r²SCAN+U (U = 1.7 eV on Mn and 1 eV on Cr)", "starting_structure": "a measured one from the Crystallography Open Database", "slab": {"atoms": 140, "thickness_A": 21.1, "surface_cell": {"a": 8.45, "b": 8.45, "gamma": 90.0}}}, "values": {"surface_energy_J_per_m2": 1.52, "ionisation_energy_eV": 4.93, "electron_affinity_eV": 2.09, "ionisation_energy_hse06_eV": 5.44, "electron_affinity_hse06_eV": 1.52, "gap_at_face_eV": 2.26, "empty_surface_states_below_conduction_bottom_eV": 0.58, "tensile_surface_stress_averaged_over_directions_N_per_m": 2.0, "outer_atoms_move_out_from_slab_middle_A": {"Mn": -1.18}, "moment_within_spheres_of_topmost_atoms_μB": {"Mn": 4.15, "Cr": 2.35}, "their_moment_within_spheres_in_the_crystal_μB": {"Mn": 4.02, "Cr": 2.44}}, "ground_state": {"method": "r²SCAN+U", "program": "dft", "energy_above_hull_meV_per_atom": 0, "magnetic_order": "ferrimagnetic"}, "notes_on_the_results": {"notes": ["Relaxing forms new Mn–O bonds of 2.10 Å in place of severed ones.", "It moves Mn atoms by up to 1.9 Å, so the values are of a face that has rearranged, and may no longer end as it was cut.", "The remaining notes are on the crystal's structure and ground state.", "The lowest calculated mixture of competing phases rests on the fitted energy of Cr, with which that metal's compounds are usually off by 0.1 eV for each of its atoms, and seldom by over 0.3. Alloys and other metal-rich compounds of Cr are left out in r²SCAN+U, and one of them might lower the mixture."]}, "run_times": {"this_property": ["The learned potential PET-OMat, first guess at the structure, which DFT may not use (14 atoms): 8 s on 4 vCPUs (Intel Xeon).", "The learned potential PET-OMat, screening and relaxations of candidate slabs, 4 runs (at most 96 atoms): from 48 s (1 face) to 5.7 min (7 faces) on 16 vCPUs, summing to 11 min.", "r²SCAN+U relaxation in a fixed cell (84 atoms, 4 k-points, spin-polarised, cell with vacuum, 5 steps): 7 s on one H100 GPU.", "r²SCAN+U relaxation in a fixed cell, 3 runs (spin-polarised, cell with vacuum): from 2.5 min (84 atoms, 6 k-points, 8 steps) to 4.8 min (140 atoms, 12 k-points, 3 steps) on 16 vCPUs (AMD EPYC), summing to 10 min.", "r²SCAN+U single point, 14 runs (spin-polarised): from 36 s (28 atoms, 105 k-points) to 8.6 min (84 atoms, 70 k-points, cell with vacuum) on 16 vCPUs (AMD EPYC), summing to 37 min.", "r²SCAN+U single point, 4 runs (spin-polarised): from 14 s (14 atoms, 80 k-points) to 21 s (14 atoms, 108 k-points) on 4 vCPUs, summing to 70 s.", "r²SCAN+U single point, 2 runs (98 atoms, 60 k-points, spin-polarised, cell with vacuum): 11 min each on 32 vCPUs (AMD EPYC).", "r²SCAN+U single point with band energies, 2 runs (140 atoms, spin-polarised, cell with vacuum): 5.8 min (15 k-points, bands at 18 k-points) and 12 min (9 k-points, bands at 16 k-points) on 16 vCPUs (AMD EPYC).", "r²SCAN+U single point with band energies (14 atoms, 4×4×4 k-mesh, bands at 1 k-point, spin-polarised): 9 s on 4 vCPUs (AMD EPYC).", "HSE06 single point (14 atoms, 4×4×4 k-mesh, spin-polarised): 18 s on 16 vCPUs (AMD EPYC).", "HSE06 single point, 2 runs (84 atoms, spin-polarised, cell with vacuum): 82 min (4 k-points) and 1.9 h (6 k-points) on 32 vCPUs (AMD EPYC).", "r²SCAN+U single point, 2 runs (70 atoms, spin-polarised, cell with vacuum): 3.7 min (16 k-points) and 24 min (100 k-points) on 16 vCPUs (AMD EPYC).", "Together these used 145 vCPU-hours and 7 s of an H100.", "These runs were for 6 cuts of its faces together."]}}